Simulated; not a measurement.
{"material": "amorphous Sn₇₃W₁₉In₈ oxide", "family": "amorphous oxide semiconductors", "design": {"base": "Sn", "second": "W", "second_percent": 19, "third": "In", "third_percent": 8, "fourth": null, "fourth_percent": 0}, "nominal_atomic_percent": {"In": 2.54, "O": 68.25, "Sn": 23.17, "W": 6.03}, "method": "One cell of this glass, which learned potentials quenched from the melt and DFT then relaxed. One cell's values scatter about the glass's. Springs kept the hot anions from pairing. So fast a quench leaves more disorder than a real glass has, and the composition may really crystallise or unmix. VASP then calculated the cells in r²SCAN+rVV10 at one k-point, without spin. A cell counts as relaxed if no force is over 0.15 eV/Å. A learned potential proposes how the ions follow a strain or a field, and directions in which it slides are pinned. That can leave one cell's modulus a fifth too high. The moduli are Voigt's averages, an upper bound. Neighbours are counted within 1.32 times the cation's usual distance to its three nearest anions, and their means are over the cations. The mean bond length averages each kind of bond's median. The formation energy is from the elements' crystals and molecules, whose runs had their own cutoff and k-meshes, with no correction. The electrons' responses are plain r²SCAN's. The spectrum is of independent electrons on a finer mesh, with the empty bands raised by HSE06's shift. Tauc's line is fitted where α is 30,000 to 200,000 per cm, and no gap is given where it ends well below the cells' lowest transitions. The index is at 633 nm, from ε∞ in a finite field, with that spectrum's dispersion.", "check_against_measurements": {"summary": "Against measurements on dense films and bulk glasses of oxides and oxynitrides, this method's mean error, and its root-mean-square error in a change, were: density 1% low and 5% (45 cases); Young's modulus 18% low and 21% (29 cases); index 1% high and 3% (34 cases); dielectric constant κ 3% low and 37% (76 cases); Tauc gap 13% low and 23% (31 cases, and 1 with no value). Over amorphous materials of all sorts, they were 1% high and 2% for 50 bond lengths, and 1% high and 13% for 53 coordination numbers. No formation energy or thermal conductivity was compared.", "properties": {"density": {"bar": "met", "least_change_taken_as_resolved": "12%"}, "Young's modulus": {"bar": "missed, with an error in a change of 21% (23% among films), against a bar of 11% and 64% for predicting no change", "least_change_taken_as_resolved": "26%"}, "refractive index": {"bar": "missed, with an error in a change of 4.1% among films, against a bar of 3.5% and 19% for predicting no change", "least_change_taken_as_resolved": "7%"}, "dielectric constant κ": {"bar": "missed, with an error in a change of 37% (45% among films), against a bar of 15% and 90% for predicting no change", "least_change_taken_as_resolved": "57%"}, "mean bond length": {"bar": "missed, with an error in a change of 2.7% among films, against a bar of 2% and 22% for predicting no change", "least_change_taken_as_resolved": "4%"}, "mean coordination number": {"bar": "missed, with an error in a change of 13% (15% among films), against a bar of 10% and 69% for predicting no change", "least_change_taken_as_resolved": "17%"}}}, "atoms_in_the_cell": {"In": 2, "O": 67, "Sn": 23, "W": 6}, "density_g_per_cm3": 6.082, "youngs_modulus_gpa": 68.554, "mean_coordination": 5.452, "mean_bond_length_angstrom": 2.015, "formation_energy_ev_per_atom": -1.796, "bulk_modulus_gpa": 62.718, "shear_modulus_gpa": 26.01, "failures": [], "structure_from_the_learned_potential": {"cubic_cell_side_angstrom": 11.265, "positions_angstrom": {"In": [[5.249, 8.076, 9.068], [3.921, 7.588, 3.835]], "O": [[1.144, 4.153, 3.804], [7.055, 11.001, 6.966], [9.889, 8.936, 4.776], [5.694, 4.124, 10.365], [10.318, 6.907, 3.411], [0.431, 5.616, 8.347], [4.936, 7.846, 5.646], [3.335, 2.907, 4.307], [10.176, 2.918, 8.528], [8.264, 3.85, 0.459], [2.522, 10.854, 8.356], [7.505, 2.067, 9.107], [7.763, 6.311, 4.598], [1.53, 3.055, 1.123], [5.061, 9.862, 8.052], [7.865, 0.437, 2.628], [5.432, 4.052, 6.723], [5.681, 7.867, 11.145], [10.134, 10.644, 2.485], [2.512, 0.387, 4.58], [3.543, 0.786, 2.339], [2.643, 4.196, 7.232], [7.301, 9.317, 5.148], [8.367, 8.581, 2.676], [0.546, 9.403, 9.859], [11.018, 2.933, 5.843], [7.398, 8.303, 9.273], [9.533, 11.204, 8.11], [1.964, 6.89, 4.121], [9.286, 1.123, 10.833], [0.471, 0.887, 9.629], [4.172, 3.085, 1.327], [6.665, 1.95, 0.571], [5.289, 10.603, 4.205], [9.151, 5.593, 6.957], [0.663, 5.796, 1.776], [0.433, 1.229, 3.476], [9.031, 2.908, 3.129], [1.721, 6.589, 10.597], [6.426, 6.791, 7.628], [3.32, 9.724, 5.948], [3.833, 6.656, 8.153], [4.718, 1.083, 6.161], [2.145, 1.678, 6.645], [8.029, 6.529, 0.979], [9.562, 7.228, 10.034], [9.101, 8.221, 7.064], [11.077, 5.759, 5.403], [6.413, 10.807, 10.204], [1.572, 0.156, 0.986], [0.608, 10.45, 6.355], [10.819, 8.272, 1.214], [4.503, 5.641, 4.548], [6.385, 4.816, 2.475], [2.776, 4.224, 10.289], [5.732, 8.019, 2.734], [8.039, 4.955, 9.266], [3.272, 9.155, 2.486], [3.117, 1.235, 10.574], [3.429, 9.472, 10.726], [3.495, 5.608, 2.071], [4.704, 1.817, 8.731], [5.781, 2.555, 3.455], [6.023, 10.395, 1.515], [9.276, 0.487, 5.327], [8.685, 9.832, 0.311], [0.812, 9.235, 3.438]], "Sn": [[8.315, 6.761, 8.37], [7.263, 6.649, 2.753], [5.475, 9.765, 6.111], [5.048, 5.962, 6.499], [4.489, 1.18, 4.189], [6.118, 0.498, 8.559], [4.015, 2.735, 7.161], [2.185, 5.058, 0.691], [1.911, 10.763, 2.855], [0.089, 7.711, 10.63], [7.35, 3.03, 2.12], [4.614, 9.117, 0.984], [4.525, 4.222, 3.147], [7.545, 0.173, 0.419], [1.375, 2.393, 4.848], [2.361, 5.426, 8.779], [9.658, 1.097, 3.547], [8.85, 10.157, 6.355], [10.78, 4.388, 7.105], [1.931, 10.741, 10.276], [6.959, 9.933, 3.25], [9.416, 7.015, 5.406], [7.89, 8.129, 11.158]], "W": [[2.218, 10.986, 6.602], [10.348, 8.924, 2.851], [10.054, 1.244, 9.215], [2.897, 1.903, 0.922], [7.306, 3.597, 10.188], [0.65, 5.851, 3.636]]}}, "structure_relaxed_by_dft": {"cubic_cell_side_angstrom": 11.192, "positions_angstrom": {"In": [[5.192, 8.012, 9.016], [3.838, 7.814, 4.055]], "O": [[1.19, 4.141, 3.77], [7.044, 11.019, 6.923], [9.83, 8.87, 4.75], [5.751, 4.205, 10.318], [10.224, 6.854, 3.352], [0.389, 5.651, 8.315], [5.123, 7.83, 5.711], [3.312, 2.887, 4.374], [10.178, 2.908, 8.47], [8.26, 3.862, 0.58], [2.561, 10.697, 8.209], [7.524, 2.05, 9.096], [7.676, 6.296, 4.596], [1.507, 2.971, 1.056], [5.039, 9.817, 8.018], [7.793, 0.505, 2.641], [5.244, 3.95, 6.531], [5.661, 7.78, 11.092], [10.041, 10.614, 2.479], [2.468, 0.336, 4.523], [3.49, 0.809, 2.311], [2.427, 4.096, 7.178], [7.301, 9.356, 5.117], [8.294, 8.535, 2.661], [0.584, 9.286, 9.72], [10.888, 2.933, 5.754], [7.348, 8.267, 9.177], [9.479, 11.116, 8.108], [1.933, 6.914, 3.979], [9.293, 1.141, 10.825], [0.53, 0.857, 9.525], [4.179, 3.07, 1.305], [6.645, 1.987, 0.567], [5.227, 10.514, 4.158], [9.084, 5.521, 6.891], [0.576, 5.699, 1.678], [0.435, 1.262, 3.398], [8.942, 2.953, 3.225], [1.765, 6.541, 10.517], [6.37, 6.509, 7.765], [3.247, 9.467, 5.757], [3.762, 6.61, 8.021], [4.551, 0.903, 6.142], [2.035, 1.581, 6.595], [7.961, 6.495, 0.988], [9.502, 7.186, 9.994], [9.044, 8.154, 7.032], [11.051, 5.75, 5.353], [6.369, 10.753, 10.146], [1.576, 0.126, 0.888], [0.565, 10.278, 6.31], [10.816, 8.258, 1.199], [4.389, 5.728, 4.527], [6.297, 4.802, 2.517], [2.74, 4.134, 10.156], [5.634, 8.002, 2.767], [8.183, 4.878, 9.278], [3.212, 9.147, 2.471], [3.197, 1.137, 10.452], [3.45, 9.329, 10.618], [3.403, 5.51, 2.026], [4.711, 1.907, 8.651], [5.716, 2.543, 3.482], [5.979, 10.343, 1.489], [9.324, 0.508, 5.345], [8.638, 9.783, 0.326], [0.781, 9.221, 3.462]], "Sn": [[8.293, 6.686, 8.339], [7.16, 6.631, 2.747], [5.485, 9.804, 6.1], [5.058, 5.904, 6.448], [4.428, 1.157, 4.153], [6.099, 0.555, 8.525], [3.849, 2.66, 7.085], [2.136, 4.96, 0.643], [1.834, 10.722, 2.772], [0.112, 7.632, 10.555], [7.28, 3.022, 2.178], [4.583, 9.012, 1.01], [4.441, 4.242, 3.182], [7.513, 0.205, 0.412], [1.338, 2.385, 4.817], [2.32, 5.401, 8.696], [9.595, 1.139, 3.553], [8.847, 10.1, 6.34], [10.754, 4.377, 7.047], [1.972, 10.617, 10.138], [6.917, 9.903, 3.22], [9.368, 6.956, 5.37], [7.828, 8.089, 11.074]], "W": [[2.194, 10.796, 6.46], [10.262, 8.882, 2.828], [10.027, 1.247, 9.182], [2.931, 1.882, 0.844], [7.34, 3.586, 10.205], [0.645, 5.824, 3.537]]}}, "run_times": ["melt and quench on the learned potential PET-MAD-S 1.6 (with VASP's single points, to correct its pressure), 6 runs (98 to 103 atoms): 3,321 to 8,043 s each on 16 vCPUs (AMD EPYC, Intel Xeon).", "r²SCAN+rVV10 relaxation in VASP, 6 runs (98 to 103 atoms): 625 to 3,590 s each on 16 vCPUs (AMD EPYC, Intel Xeon).", "r²SCAN response to a field in VASP, 4 runs (98 to 103 atoms): 3,684 to 7,626 s each on 16 vCPUs (AMD EPYC).", "r²SCAN+rVV10 force constants in VASP, 4 runs (98 to 103 atoms): 804 to 1,475 s each on 16 vCPUs (AMD EPYC, Intel Xeon).", "r²SCAN+rVV10 elastic constants in VASP, 6 runs (98 to 103 atoms): 1,343 to 1,983 s each on 16 vCPUs (AMD EPYC, Intel Xeon).", "HSE06 levels in VASP, 4 runs (98 to 103 atoms): 274 to 674 s each on 16 vCPUs (AMD EPYC, Intel Xeon).", "r²SCAN optical spectrum in VASP, 4 runs (98 to 103 atoms): 1,127 to 2,669 s each on 16 vCPUs (AMD EPYC, Intel Xeon)."]}